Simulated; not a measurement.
{"formula": "CdMoTeO6", "space_group": "P-42_1m", "property": "Raman spectrum", "method": {"name": "harmonic modes at Γ, from force constants by displacements in r²SCAN+rVV10, and Born charges and Raman tensors by perturbation theory in r²SCAN, with Placzek's formula for a powder's areas at 532 nm and 300 K, off resonance", "program": "The DFT code, with our own scripts for the modes, their symmetries and their areas", "known_error": "In our tests on 40 insulators, half of 110 measured Raman lines were met within 1.4%, and nine in ten within 7%; the line of largest area was the one that is measured strongest in 8 of 10 crystals (whose spectra we took from memory), and no efficiency was set against a measured one."}, "notes": ["Strongest means of largest area. Widths aren't calculated, and a narrow line may stand taller.", "Only a few kinds of bond are examined in naming a mode's motion, so it may also stretch others.", "Stability away from Γ wasn't calculated.", "The values leave out spin–orbit coupling.", "The remaining notes are on the crystal's structure and ground state.", "In a wide-gap oxide of Ti, V, Nb, Ta, Mo or W, the gap in r²SCAN+rVV10 is typically 0 to 15% below the measured edge of absorption, by our tests."], "caution": "Some of these results are doubtful; see the notes after them.", "structure": {"cell": {"a": 5.261, "c": 8.991}, "sites": [["Cd", "2a", 0, 0, 0], ["Mo", "2c", 0, 0.5, 0.3155], ["Te", "2c", 0, 0.5, 0.7383], ["O", "4e", 0.1821, 0.6821, 0.4321], ["O", "4e", 0.2823, 0.7823, 0.7869], ["O", "4e", 0.306, 0.806, 0.1258]], "relaxed_in": "r²SCAN+rVV10", "starting_structure": "a measured one from the Crystallography Open Database"}, "values": {"lines_allowed_by_symmetry": 34, "strongest_line_cm-1": 967, "strongest_line_percent_of_area": 23, "strongest_line_efficiency_1e-9_per_cm_per_sr": 600, "total_efficiency_1e-9_per_cm_per_sr": 2600, "lines": [{"frequency_cm-1": 47, "symmetry": "B1", "area_percent_of_strongest": null, "kinetic_energy_and_motion": "Cd 57%, O 43%"}, {"frequency_cm-1": 50, "symmetry": "E", "area_percent_of_strongest": null, "kinetic_energy_and_motion": "Te 44%, O 27%"}, {"frequency_cm-1": 64, "symmetry": "E", "area_percent_of_strongest": 5, "kinetic_energy_and_motion": "O 58%, Mo 23%, Cd 15%"}, {"frequency_cm-1": 100, "symmetry": "E", "area_percent_of_strongest": 1, "kinetic_energy_and_motion": "Cd 40%, Te 24%, Mo 19%"}, {"frequency_cm-1": 114, "symmetry": "A1", "area_percent_of_strongest": 27, "kinetic_energy_and_motion": "Mo 67%, O 30%"}, {"frequency_cm-1": 121, "symmetry": "E", "area_percent_of_strongest": 15, "kinetic_energy_and_motion": "Te 46%, O 25%, Cd 23%"}, {"frequency_cm-1": 125, "symmetry": "B2", "area_percent_of_strongest": 15, "kinetic_energy_and_motion": "Mo 41%, Cd 30%, O 22%"}, {"frequency_cm-1": 135, "symmetry": "B1", "area_percent_of_strongest": 7, "kinetic_energy_and_motion": "O 62%, Cd 38%"}, {"frequency_cm-1": 140, "symmetry": "E", "area_percent_of_strongest": 2, "kinetic_energy_and_motion": "O 38%, Cd 31%, Mo 28%"}, {"frequency_cm-1": 156, "symmetry": "A1", "area_percent_of_strongest": 35, "kinetic_energy_and_motion": "Te 83%"}, {"frequency_cm-1": 178, "symmetry": "E", "area_percent_of_strongest": 3, "kinetic_energy_and_motion": "O 90%"}, {"frequency_cm-1": 194, "symmetry": "E", "area_percent_of_strongest": "<1", "kinetic_energy_and_motion": "O 62%, Cd 22%"}, {"frequency_cm-1": 205, "symmetry": "B2", "area_percent_of_strongest": "<1", "kinetic_energy_and_motion": "Te 49%, Cd 42%"}, {"frequency_cm-1": 247, "symmetry": "E", "area_percent_of_strongest": "<1", "kinetic_energy_and_motion": "O 50%, Te 33%, Cd 15%"}, {"frequency_cm-1": 283, "symmetry": "B1", "area_percent_of_strongest": 14, "kinetic_energy_and_motion": "O 96%"}, {"frequency_cm-1": 291, "symmetry": "B2", "area_percent_of_strongest": "<1", "kinetic_energy_and_motion": "O 90%"}, {"frequency_cm-1": 297, "symmetry": "A1", "area_percent_of_strongest": 16, "kinetic_energy_and_motion": "O 95%"}, {"frequency_cm-1": 329, "symmetry": "E", "area_percent_of_strongest": "<1", "kinetic_energy_and_motion": "O 86%"}, {"frequency_cm-1": 336, "symmetry": "E", "area_percent_of_strongest": 2, "kinetic_energy_and_motion": "O 92%"}, {"frequency_cm-1": 353, "symmetry": "A1", "area_percent_of_strongest": 18, "kinetic_energy_and_motion": "O 97%"}, {"frequency_cm-1": 369, "symmetry": "B2", "area_percent_of_strongest": "<1", "kinetic_energy_and_motion": "O 97%"}, {"frequency_cm-1": 375, "symmetry": "A1", "area_percent_of_strongest": 50, "kinetic_energy_and_motion": "O 92%"}, {"frequency_cm-1": 393, "symmetry": "B2", "area_percent_of_strongest": 2, "kinetic_energy_and_motion": "O 91%"}, {"frequency_cm-1": 444, "symmetry": "E", "area_percent_of_strongest": "<1", "kinetic_energy_and_motion": "O 81%"}, {"frequency_cm-1": 492, "symmetry": "B1", "area_percent_of_strongest": "<1", "kinetic_energy_and_motion": "O 98%"}, {"frequency_cm-1": 626, "symmetry": "E", "area_percent_of_strongest": "<1", "kinetic_energy_and_motion": "O 81%, Mo 15%; stretches Mo–O"}, {"frequency_cm-1": 658, "symmetry": "B2", "area_percent_of_strongest": "<1", "kinetic_energy_and_motion": "O 89%"}, {"frequency_cm-1": 666, "symmetry": "E", "area_percent_of_strongest": 2, "kinetic_energy_and_motion": "O 90%"}, {"frequency_cm-1": 725, "symmetry": "A1", "area_percent_of_strongest": 94, "kinetic_energy_and_motion": "O 93%"}, {"frequency_cm-1": 760, "symmetry": "B2", "area_percent_of_strongest": 8, "kinetic_energy_and_motion": "O 92%; stretches Mo–O"}, {"frequency_cm-1": 761, "symmetry": "A1", "area_percent_of_strongest": 6, "kinetic_energy_and_motion": "O 90%; stretches Mo–O"}, {"frequency_cm-1": 899, "symmetry": "E", "area_percent_of_strongest": "<1", "kinetic_energy_and_motion": "O 81%, Mo 19%; stretches Mo–O"}, {"frequency_cm-1": 959, "symmetry": "B2", "area_percent_of_strongest": 1, "kinetic_energy_and_motion": "O 92%; stretches Mo–O"}, {"frequency_cm-1": 967, "symmetry": "A1", "area_percent_of_strongest": 100, "kinetic_energy_and_motion": "O 90%; stretches Mo–O"}], "optical_modes_by_where_symmetry_allows_them": {"Raman": "8A1 + 4B1", "Raman and infrared": "8B2 + 14E", "neither Raman nor infrared": "3A2"}, "mean_electronic_permittivity": 4.52}, "ground_state": {"method": "r²SCAN+rVV10", "program": "dft", "energy_above_hull_meV_per_atom": 9, "magnetic_order": "none"}, "notes_on_the_results": {"notes": ["Its lines under 50 cm⁻¹ aren't counted among the strongest, in the shares or in the efficiencies. They lie close to the laser's own line, and their areas go nearly as the inverse square of an unsure frequency. As calculated, and in percent of the strongest line above 50 cm⁻¹, those areas are 2 at 47 and 1 at 50 cm⁻¹.", "The line at 725 cm⁻¹ is 94% as strong as the strongest, so a small error could make them change places.", "In the vibration at 967 cm⁻¹, with the largest move of an atom taken as 0.1 Å, the first-order changes of length include +0.01 to +0.11 Å for Mo–O (1.71 to 1.86 Å long, and changing most at 1.71) and −0.02 to −0.01 Å for Te–O (1.89 to 2.15 Å long).", "For the three strongest lines above 50 cm⁻¹, the sites with at least 15% of the kinetic energy are: O1 (86%) in the A1 line at 967 cm⁻¹; O3 (89%) in the A1 line at 725 cm⁻¹; O1 (71%) and O3 (18%) in the A1 line at 375 cm⁻¹. An element's sites are numbered in the structure's order.", "Polar modes are given at their transverse frequencies, with only the Raman area that is scattered within about 15 cm⁻¹ of those. Their longitudinal and oblique waves scatter at other frequencies, up to 974 cm⁻¹, and are left out of the lines, the total and the shares."]}, "run_times": {"this_property": ["r²SCAN+rVV10 finite-difference Γ-point phonons with their ground state (18 atoms, 36 k-points): 69 s on 16 vCPUs (AMD EPYC).", "r²SCAN DFPT permittivity and Born charges with their ground state (18 atoms, 36 k-points, further k-points of its own for the field's response): 14 s on 16 vCPUs (Intel Xeon).", "r²SCAN DFPT Raman tensors and χ⁽²⁾ with their ground state (18 atoms, 18 k-points, 48-point k-mesh for the density and further k-points of its own for the field's response): 55 s on 16 vCPUs (AMD EPYC).", "Together these used 37 vCPU-minutes."]}}